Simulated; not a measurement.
{"material": "amorphous Sb₅₇Se₃₀Te₁₃", "family": "selector and phase-change alloys", "design": {"base": "Sb", "second": "Te", "second_percent": 13, "third": "Se", "third_percent": 30, "fourth": null, "fourth_percent": 0}, "nominal_atomic_percent": {"Sb": 57.0, "Se": 30.0, "Te": 13.0}, "method": "One cell of this glass, which learned potentials quenched from the melt and DFT then relaxed. One cell's values scatter about the glass's. The melts were cooled under a load, which was chosen to bring six trial glasses near their measured densities. So fast a quench leaves more disorder than a real glass has, and the composition may really crystallise or unmix. VASP then calculated the cells in r²SCAN+rVV10 at one k-point, without spin. A cell counts as relaxed if no force is over 0.15 eV/Å. A learned potential proposes how the ions follow a strain or a field, and directions in which it slides are pinned. That can leave one cell's modulus a fifth too high. The moduli are Voigt's averages, an upper bound. Neighbours are counted within 0.4 Å of the sum of their covalent radii but not across four-membered rings, and their means are over the atoms. The mean bond length averages each kind of bond's median. The formation energy is from the elements' crystals and molecules, whose runs had their own cutoff and k-meshes, with no correction. The electrons' responses are plain r²SCAN's. The spectrum is of independent electrons on a finer mesh, with the empty bands raised by HSE06's shift. Tauc's line is fitted where α is 100,000 to 400,000 per cm. The index is at 1550 nm, from that spectrum alone. The index leaves out the defects' absorption, below the Tauc gap or under 0.25 eV in r²SCAN. A nearly gapless cell's index can be a fifth from the others'.", "check_against_measurements": {"summary": "Against measurements on chalcogenide films and glasses, this method's mean error, and its root-mean-square error in a change, were: density 3% low and 4% (32 cases, and 1 with no value); Young's modulus 14% low and 20% (32 cases); index 7% high and 11% (18 cases); dielectric constant κ 4% high and 24% (8 cases, and 2 with no value); Tauc gap 22% low and 29% (27 cases). Over amorphous materials of all sorts, they were 1% high and 2% for 50 bond lengths, and 1% high and 13% for 53 coordination numbers. Between like materials the Tauc gap did no better than predicting no change. There were too few cases to judge dielectric constant κ. No formation energy or thermal conductivity was compared.", "properties": {"density": {"bar": "met", "least_change_taken_as_resolved": "10%"}, "Young's modulus": {"bar": "missed, with an error in a change of 20%, against a bar of 13% and 44% for predicting no change", "least_change_taken_as_resolved": "22%"}, "refractive index": {"bar": "missed, with an error in a change of 11%, against a bar of 3.5% and 22% for predicting no change", "least_change_taken_as_resolved": "13%"}, "mean bond length": {"bar": "missed, with an error in a change of 2.7% among films, against a bar of 2% and 22% for predicting no change", "least_change_taken_as_resolved": "4%"}, "mean coordination number": {"bar": "missed, with an error in a change of 13% (15% among films), against a bar of 10% and 69% for predicting no change", "least_change_taken_as_resolved": "17%"}}, "failed": {"Tauc gap, between like materials": "an error in a change of 29%, against a bar of 9% and 24% for predicting no change"}}, "atoms_in_the_cell": {"Sb": 56, "Se": 30, "Te": 13}, "density_g_per_cm3": 5.677, "youngs_modulus_gpa": 24.823, "mean_coordination": 2.768, "mean_bond_length_angstrom": 2.788, "formation_energy_ev_per_atom": -0.045, "bulk_modulus_gpa": 17.803, "shear_modulus_gpa": 9.791, "failures": [], "structure_from_the_learned_potential": {"cubic_cell_side_angstrom": 14.455, "positions_angstrom": {"Sb": [[6.276, 9.239, 4.288], [13.754, 0.162, 2.702], [12.763, 3.66, 7.288], [5.953, 9.753, 12.846], [3.239, 11.772, 5.123], [12.851, 6.49, 9.173], [12.112, 2.573, 9.889], [10.225, 7.826, 2.296], [7.45, 7.867, 1.606], [13.689, 12.96, 5.129], [12.916, 10.212, 3.733], [6.68, 5.555, 3.57], [7.466, 5.978, 13.861], [7.712, 0.909, 10.86], [10.923, 10.514, 1.604], [8.006, 1.732, 3.172], [11.008, 14.212, 8.483], [0.567, 14.391, 9.478], [11.377, 6.429, 0.03], [11.115, 12.227, 6.329], [7.007, 11.821, 8.351], [5.79, 2.943, 4.551], [9.045, 12.872, 10.234], [12.007, 14.016, 13.78], [5.302, 0.977, 9.209], [2.568, 3.168, 2.644], [11.612, 8.001, 5.096], [2.155, 7.81, 12.044], [1.899, 8.977, 8.588], [3.865, 6.084, 3.843], [10.737, 2.959, 2.945], [6.748, 13.452, 3.133], [14.416, 4.393, 2.459], [8.029, 13.322, 0.074], [13.041, 10.954, 8.229], [1.795, 1.539, 0.272], [4.438, 4.534, 8.079], [5.986, 12.61, 12.558], [2.094, 1.09, 6.56], [13.966, 8.234, 1.898], [4.566, 12.668, 9.832], [9.929, 3.724, 6.637], [3.75, 7.025, 6.64], [13.697, 0.88, 6.922], [7.324, 0.051, 7.356], [9.265, 5.221, 10.861], [3.101, 5.468, 0.346], [1.967, 9.812, 2.02], [8.319, 1.597, 13.68], [3.84, 12.871, 0.003], [6.129, 8.348, 8.931], [0.398, 11.821, 13.319], [1.107, 5.703, 6.698], [12.541, 8.623, 11.181], [9.382, 9.481, 6.312], [0.501, 4.11, 12.266]], "Se": [[7.537, 7.463, 5.821], [10.745, 1.561, 12.753], [2.951, 3.163, 13.011], [2.609, 10.425, 13.621], [13.896, 2.525, 14.136], [2.59, 3.611, 5.994], [9.519, 4.583, 0.254], [4.28, 6.381, 12.691], [0.609, 6.507, 13.888], [12.781, 13.289, 10.265], [6.612, 3.639, 6.9], [7.633, 9.397, 10.838], [0.258, 6.276, 4.274], [9.102, 2.7, 9.539], [13.285, 2.663, 4.045], [0.379, 10.03, 10.532], [5.18, 10.514, 6.365], [7.78, 10.067, 0.203], [3.822, 7.771, 1.786], [0.456, 2.563, 9.992], [12.775, 9.545, 14.409], [10.121, 5.064, 4.398], [12.045, 4.76, 11.38], [0.502, 12.351, 1.466], [11.028, 10.085, 9.635], [1.451, 6.409, 9.869], [13.44, 8.436, 7.22], [8.459, 10.722, 4.178], [4.0, 9.308, 10.199], [9.996, 1.343, 4.96]], "Te": [[5.235, 14.355, 5.46], [6.305, 5.766, 10.039], [9.869, 7.78, 12.488], [1.975, 13.972, 12.177], [2.193, 12.05, 7.883], [10.159, 11.978, 13.071], [1.677, 9.446, 4.878], [5.821, 4.293, 1.015], [9.995, 6.395, 8.364], [5.44, 0.722, 1.261], [2.184, 0.47, 3.784], [10.922, 14.2, 1.912], [4.754, 11.323, 2.397]]}}, "structure_relaxed_by_dft": {"cubic_cell_side_angstrom": 14.694, "positions_angstrom": {"Sb": [[6.386, 9.436, 4.399], [13.704, 0.117, 2.855], [12.923, 3.547, 7.52], [6.162, 10.037, 12.622], [3.36, 11.95, 5.084], [12.972, 6.608, 9.374], [12.287, 2.561, 10.167], [10.076, 7.907, 2.32], [7.397, 8.18, 1.345], [13.761, 13.166, 5.318], [12.917, 10.515, 3.703], [7.095, 5.872, 3.649], [7.515, 5.992, 14.125], [7.582, 1.229, 10.989], [10.863, 10.587, 1.626], [8.785, 1.767, 3.278], [11.061, 14.454, 8.709], [0.363, 14.598, 9.709], [11.471, 6.736, 0.08], [11.245, 12.462, 6.61], [7.144, 12.314, 8.342], [6.432, 3.188, 4.496], [8.908, 13.412, 10.379], [12.277, 14.352, 14.13], [4.9, 0.99, 9.158], [2.547, 2.946, 2.902], [11.804, 8.372, 5.264], [2.174, 7.807, 12.232], [1.98, 9.436, 8.607], [4.234, 5.926, 4.216], [11.06, 3.519, 2.506], [6.71, 13.721, 2.848], [14.6, 4.211, 2.656], [8.293, 13.522, 14.558], [13.146, 11.107, 8.459], [1.834, 1.583, 0.394], [4.621, 4.545, 8.254], [6.218, 12.927, 12.401], [2.41, 0.97, 6.812], [14.117, 8.498, 1.977], [4.679, 12.891, 9.795], [10.156, 3.497, 6.536], [3.768, 7.029, 6.841], [14.146, 0.878, 7.114], [7.121, 0.348, 7.4], [9.419, 5.237, 10.903], [3.204, 5.717, 0.677], [1.886, 10.054, 1.867], [8.542, 1.569, 13.867], [4.116, 13.087, 14.391], [6.135, 8.427, 8.922], [0.676, 11.875, 13.387], [1.221, 5.48, 6.941], [12.593, 8.748, 11.373], [9.499, 9.763, 6.445], [0.677, 4.28, 12.561]], "Se": [[7.746, 7.695, 6.02], [11.06, 1.756, 13.261], [2.977, 3.281, 13.39], [2.771, 10.387, 13.65], [14.154, 2.601, 0.25], [2.815, 3.478, 6.137], [9.707, 4.731, 0.213], [4.419, 6.921, 13.435], [0.728, 6.631, 14.215], [12.809, 13.569, 10.553], [6.824, 3.762, 7.021], [7.809, 9.579, 10.646], [0.28, 6.074, 4.632], [9.306, 2.739, 9.67], [13.181, 2.462, 4.076], [0.378, 9.992, 10.625], [5.153, 10.568, 6.431], [8.006, 10.191, 14.452], [3.698, 7.723, 2.395], [0.361, 2.483, 10.28], [12.814, 9.671, 0.017], [10.623, 5.108, 4.483], [12.196, 4.873, 11.448], [0.706, 12.432, 1.308], [11.123, 10.237, 9.82], [1.744, 5.702, 10.576], [13.554, 8.692, 7.275], [8.559, 10.959, 4.294], [4.045, 9.362, 10.29], [10.181, 1.115, 5.377]], "Te": [[5.333, 0.013, 5.206], [6.392, 5.916, 10.221], [10.031, 7.834, 12.583], [2.258, 14.051, 12.378], [1.964, 12.143, 7.744], [10.501, 12.361, 13.222], [1.513, 9.846, 4.715], [5.995, 4.419, 1.236], [10.242, 6.557, 8.522], [5.397, 0.73, 0.927], [1.89, 0.38, 3.968], [11.001, 14.26, 1.976], [4.974, 11.48, 2.443]]}}, "run_times": ["melt and quench on a learned NEP in LAMMPS, and an anneal on PET-MAD-S 1.6, 6 runs (99 to 101 atoms): 722 to 980 s each on 4 vCPUs (AMD EPYC).", "r²SCAN+rVV10 relaxation in VASP, 5 runs (99 to 101 atoms): 538 to 1,158 s each on 16 vCPUs (AMD EPYC, Intel Xeon).", "a step, with no result, 3 runs: 87 to 5,102 s each on 16 vCPUs (AMD EPYC, Intel Xeon).", "r²SCAN+rVV10 elastic constants in VASP, 5 runs (99 to 101 atoms): 733 to 1,455 s each on 16 vCPUs (AMD EPYC).", "HSE06 levels in VASP, 3 runs (99 to 101 atoms): 104 to 187 s each on 16 vCPUs (AMD EPYC).", "r²SCAN optical spectrum in VASP, 3 runs (99 to 101 atoms): 414 to 668 s each on 16 vCPUs (AMD EPYC, Intel Xeon)."]}